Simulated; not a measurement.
{"formula": "FeOCl", "space_group": "Pmmn", "property": "relaxed structure and ground state", "method": {"name": "HSEsol", "program": "dft", "in_general": "The crystal is relaxed with density functional theory in a plane-wave PAW code, using HSEsol, a hybrid of PBEsol with a quarter of exact exchange at short range, with spin. DFT starts from a learned potential's guess (PET-MAD or PET-OMat) where that lies near the starting structure, and from the starting structure too where the guess goes far. A few collinear magnetic orders are tried wherever a moment survives, and the relaxation keeps the starting symmetry unless such an order lowers it. All this is at 0 K, for perfectly ordered crystals, without zero-point energy, spin–orbit coupling, a Hubbard U or long-range dispersion forces. Here r²SCAN relaxes each crystal first and searches its magnetic orders. HSEsol then relaxes it again on a coarser k-mesh, and its energy is corrected to the usual mesh by the change that r²SCAN shows between the two. In HSE06, where we tested it, that leaves an error of about 2 meV per atom in an insulator, and up to 20 in a metal. Where both functionals give a crystal no moments and a gap of over 0.15 eV, and r²SCAN shows that the coarser mesh displaces its structure, that is corrected in the same way.", "caveats": ["HSEsol keeps HSE06's screening length, which HSE06's authors chose partly by its agreement with 13 solids' measured band gaps, and this crystal may have been among them."]}, "values": {"volume_Å3_per_atom": 17.05, "density_g_per_cm3": 3.48, "formation_energy_eV_per_atom": -1.501, "band_gap_eV": 3.15, "least_direct_gap_eV": 3.24, "magnetic_order": "antiferromagnetic", "net_spin_moment_μB_per_formula_unit": 0.0, "largest_atomic_spin_moment_μB": 3.9}, "structure": {"origin_choice": 2, "cell": {"a": 3.281, "b": 3.742, "c": 8.329}, "sites": [["Fe", "2a", 0.25, 0.25, 0.1074], ["O", "2b", 0.25, 0.75, 0.0439], ["Cl", "2b", 0.25, 0.75, 0.6895]], "relaxed_in": "HSEsol", "starting_structure": "a measured one from the Crystallography Open Database", "before_relaxation": {"space_group": "Pmmn", "origin_choice": 2, "cell": {"a": 3.302, "b": 3.78, "c": 7.917}, "sites": [["Fe", "2a", 0.25, 0.25, 0.1157], ["O", "2b", 0.25, 0.75, 0.0483], ["Cl", "2b", 0.25, 0.75, 0.67]]}}, "measured": ["Measured at an unlisted temperature: a = 3.302 Å, b = 3.780 Å and c = 7.917 Å (Lind, Acta Crystallographica B 26, 1058, 1970; COD 2106381). The relaxed volume is 3.5% larger. In the measured cell, the relaxed fractional coordinates put every atom within 0.16 Å of its measured place."], "notes_on_the_results": {"notes": ["Relaxed FeOCl: space group Pmmn, 6 atoms in the primitive cell, 17.05 Å³ per atom, 3.48 g/cm³", "Neighbours: Fe has 4 O (2 at 1.94 and 2 at 2.07 Å) and 2 Cl at 2.36 Å [FeO₄Cl₂ octahedron, angles 80 to 105°]. O has 4 Fe (2 at 1.94 and 2 at 2.07 Å). Cl has 2 Fe at 2.36 Å (88° apart). The shortest Fe–Fe distance is 3.06 Å.", "The strongest bonds, judged by their lengths, form layers, and the shortest contact between those is Cl–Cl at 4.02 Å.", "Formation energy: −1.501 eV per atom, from ferromagnetic bcc Fe (space group Im-3m), O₂ molecules and Cl₂ molecules.", "Magnetism: antiferromagnetic, with no net moment. Spins are opposed in half of the Fe–Fe pairs at 3.06 Å and in all at 3.28 Å. The spins form alternating (110) layers, 2.5 Å apart. The pairs that O bridges at over 140° are Fe–O–Fe at 3.74 Å (148°), all opposed. The moments within atomic spheres, whose radii are about 0.4 of each atom's shortest bond and so grow with it, are Fe ±3.90 μB. r²SCAN searched the magnetic orders from nine collinear starts, and its best with opposed spins was then relaxed in HSEsol, as were parallel spins. In HSEsol it lies 98 meV per Fe below them. In r²SCAN itself, the best order with opposed spins lies 176 meV per Fe below parallel spins.", "This order strains the crystal by up to 0.5%, which is averaged out in the structure above.", "r²SCAN had relaxed the crystal to 16.88 Å³ per atom.", "Band gap (HSEsol): 3.15 eV, indirect. The least direct gap is 3.24 eV. That is in the zone of the magnetic cell, which is twice as large as the crystal's primitive cell and folds its bands. On this structure r²SCAN's gap is 1.33 eV, and its least direct gap is 1.44 eV."]}, "run_times": {"this_calculation": ["r²SCAN single point, 17 runs: from 3 s (6 atoms, 120 k-points, light settings) to 66 s (12 atoms, 72 k-points, spin-polarised, light settings) on 4 vCPUs, summing to 6.3 min.", "r²SCAN single point, 2 runs (spin-polarised): 10 s (12 atoms, 192 k-points) and 19 s (24 atoms, 32 k-points, light settings) on 16 vCPUs (Intel Xeon).", "r²SCAN relaxation (6 atoms, 180 k-points, spin-polarised, 11 steps): 83 s on 4 vCPUs (Intel Xeon).", "r²SCAN relaxation, 5 runs (spin-polarised): from 19 s (12 atoms, 192 k-points, 2 steps) to 1.9 min (12 atoms, 40 k-points, 14 steps) on 16 vCPUs (Intel Xeon), summing to 4.5 min.", "HSEsol single point, 4 runs (spin-polarised): from 25 s (6 atoms, 64 k-points) to 2.2 min (12 atoms, 32 k-points) on 16 vCPUs (AMD EPYC), summing to 4.5 min.", "PBEsol+U single point, 2 runs (spin-polarised): 3 s (12 atoms, 12 k-points) and 3 s (6 atoms, 30 k-points) on 4 vCPUs (Intel Xeon).", "HSEsol relaxation, 2 runs (spin-polarised, 8 steps): 3.5 min (6 atoms, 64 k-points) and 16 min (12 atoms, 32 k-points) on 16 vCPUs.", "r²SCAN single point with band energies, 2 runs (12 atoms, 192 k-points, spin-polarised): 12 s (bands at 124 k-points) and 21 s (bands at 50 k-points) on 16 vCPUs (AMD EPYC).", "HSEsol single point with band energies (12 atoms, 40 k-points, bands at 5 k-points, spin-polarised): 4.5 min on 16 vCPUs (Intel Xeon).", "Together these used 9.5 vCPU-hours."]}}